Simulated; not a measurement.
{"formula": "Y3O3S", "space_group": "R-3", "property": "band gap", "method": {"name": "HSE06, without phonons or spin–orbit coupling, but for the values that name the coupling", "program": "dft", "known_error": "In our tests on 150 semiconductors to which it gave 1 to 4 eV, HSE06 missed the measured gap by 0.3 eV on average, and was up to about 1 eV too narrow in ionic ones."}, "notes": ["HSE06's band edges were sought on its k-mesh, at points where the ground state's bands lie at or near their edges, and where its own levels pointed to a narrower gap. So a place that symmetry doesn't fix is usually taken from those bands, and is only rough.", "Coordinates of k are in the reciprocal axes of the conventional cell."], "values": {"band_gap_eV": 1.39, "gap_type": "indirect", "valence_top_at": "near k = (0.42, −0.05, 1.24)", "conduction_bottom_at": "zone-boundary point k = (0, 0, 1.5)", "least_direct_gap_eV": 1.79, "least_direct_gap_at": "zone-boundary point k = (0, 0, 1.5)", "band_gap_with_spin_orbit_eV": 1.39}, "structure": {"cell": {"a": 6.538, "c": 19.648}, "sites": [["Y", "18f", -0.0003, 0.3337, 0.427], ["O", "18f", 0.0009, 0.6695, 0.1228], ["S", "6c", 0, 0, 0.3332]], "relaxed_in": "r²SCAN", "starting_structure": "a calculated one from the Alexandria database"}, "ground_state": {"method": "r²SCAN", "program": "dft", "energy_above_hull_meV_per_atom": 28, "band_gap_eV": 0.94, "magnetic_order": "none"}, "notes_on_the_results": {"notes": ["Spin–orbit coupling doesn't change the gap in r²SCAN on this structure, and so is taken not to change HSE06's."]}, "run_times": {"this_property": ["HSE06 single point with band energies (14 atoms, 4×4×4 k-mesh, bands at 2 k-points): 26 s on 16 vCPUs (AMD EPYC).", "r²SCAN+SOC single point with band energies (14 atoms, 4×4×4 k-mesh, with a search for the band edges over many further k-points): 9 s on 16 vCPUs (AMD EPYC).", "Together these used 9.3 vCPU-minutes.", "Of these, the runs added for a study of the band edges with spin–orbit coupling (methods run: r²SCAN+SOC) used 2.4 vCPU-minutes.", "A calculation may also rest on runs that weren't added for it."]}}